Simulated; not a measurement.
{"formula": "CaY2Al", "space_group": "P4/mmm", "property": "optical response and colour of a metal", "method": {"name": "r²SCAN", "program": "dft", "known_error": "In our tests on 21 metals, its reflectance near 633 nm missed the measured one by 4 percentage points in the median, but by 19 to 28 in copper, TiN and AuAl₂, and in an earlier test by 38 in VN."}, "notes": ["The spectrum is that of independent particles, without local fields or spin–orbit coupling. The free electrons' damping isn't calculated, but taken as 0.1 eV. The transitions between bands are smeared by 0.1 eV, and their lifetimes, which would smooth peaks and dips, are left out.", "A reflectance is a flat surface's at normal incidence, and the colour is that of its mirror reflection in daylight. They and ε are means over polarisations. The film is free-standing and has that mean ε, and the sunlight is AM1.5G. The sphere is far smaller than the wavelength, and a value for a range is a mean over photon energy.", "These are the figures of the magnetic order that is given, and can change much with that order. The plasma energy and colour can be far off if the moments are false.", "The lowest plasmon is taken as the first energy at which ε₁ rises through zero with an ε₂ under 2, or under 5 if that zero is sharp. The strongest peak of energy loss can lie far higher. Over 8 eV ε₁ often grazes zero, so the plasmon can be many eV wide, and another zero could have counted. Its energy hasn't been tested against measurement."], "caution": "The crystal's structure or ground state is in some doubt; see the notes after the results.", "values": {"unscreened_plasma_energy_of_free_electrons_eV": 2.96, "least_unscreened_plasma_energy_over_polarisations_eV": 2.76, "polarisation_of_plasmon_and_onset": "none, as they are those of the mean ε", "lowest_plasmon_eV": 11.62, "interband_onset_eV": null, "reflectance_percent": {"450 nm": 49, "550 nm": 54, "633 nm": 58, "650 nm": 59}, "permittivity_at_633_nm": {"ε1": -5.0, "ε2": 15}, "interband_ε2": {"0.5 eV": 37, "0.75 eV": 40, "1 eV": 26, "1.25 eV": 24, "1.5 eV": 24, "2 eV": 15, "3 eV": 8.6, "5 eV": 4.2}, "plasmonic_quality_−ε1/ε2_at_633_nm": 0.32, "colour_CIELAB": {"L*": 79, "a*": 2, "b*": 5, "C*": 6}, "sunlight_absorbed_by_an_opaque_piece_percent": 43, "daylight_through_a_10_nm_film_percent": 33, "width_of_hyperbolic_range_eV": 0.0, "absorption_of_a_small_sphere_in_water_um2_per_um3": {"400 to 700 nm": 25, "700 to 1350 nm": 5.7}, "mean_interband_ε2_from_800_to_2500_nm": 30}, "structure": {"cell": {"a": 3.542, "c": 9.744}, "sites": [["Ca", "1a", 0, 0, 0], ["Y", "2h", 0.5, 0.5, 0.3088], ["Al", "1b", 0, 0, 0.5]], "relaxed_in": "r²SCAN", "starting_structure": "a calculated one from the Alexandria database"}, "ground_state": {"method": "r²SCAN", "program": "dft", "energy_above_hull_meV_per_atom": 89, "magnetic_order": "ferromagnetic", "kind_of_order_is_decided_in_this_method": false}, "notes_on_the_results": {"notes": ["The free electrons' plasma energy is 2.96 eV (3.1 across c and 2.8 along c). The mean ε₁ first rises through zero at 0.46 eV, but with an ε₂ of 43 that is too damped to count as a plasmon. The lowest zero that is sharp, or has little loss, is the plasmon at 11.62 eV. By axis, the lowest plasmons are: 6.24 eV (a zero at 0.54 eV is too damped) across c and none under 8 eV (a zero at 0.41 eV is too damped) along c.", "Up to 8 eV, the mean ε₂ of the transitions between bands has local peaks of 42 at 0.6 eV and 5.7 at 6.6 eV. It is already over 1 at 0.3 eV, the lowest energy that is looked at, so no onset is given. A clear window, in which it stays under 1 just above the plasmon, is looked for only where the plasmon lies under 5 eV.", "At 633 nm, depending on the polarisation, it reflects 57% across c and 61% along c, a contrast of 4 points.", "The absorption of a small sphere of it in water has no strong, clear peak between 0.5 and 5 eV, but rises to 103 μm² per μm³ by 5 eV. The sphere's plasmon needs ε₁ near −3.5 and a small ε₂.", "From 4.99 eV to 6.24 eV, ε₁ is negative for one polarisation and positive for another, and that is the widest of several such stretches. But to count as hyperbolic it has to be larger in size than ε₂ in both, and no such range is 0.05 eV wide. Within that stretch it comes nearest at 5.52 eV, where ε is −1.8 + 2.7i across c and 0.83 + 4.1i along c.", "The remaining notes are on the crystal's structure and ground state.", "The magnetic order is undecided, since no order with opposed spins was tried. DFT often gives a metal weak moments that the real one lacks, so this one's may not be real."]}, "run_times": {"this_property": ["r²SCAN single point with independent-particle optics (4 atoms, 1,690 k-points, 845-point k-mesh for the optics, 68 bands, k·p interpolation between the k-points, spin-polarised): 98 s on 4 vCPUs (AMD EPYC)."]}}